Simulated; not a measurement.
{"what": "The least recoil energy that knocks N off a surface, as in sputtering and in the ion step of plasma atomic layer etching", "surface": "bare Cu(110), then modified (added N: 12 in the cell, or 16.7 per nm²)", "kick": "It's given to the N atom, along the outward normal.", "series": "Other records change the material, its ending, the modifier, its coverage, the kicked atoms or the angle.", "method": "Born–Oppenheimer molecular dynamics in plane-wave PAW DFT, with r²SCAN in VASP, a cutoff of 400 eV and no dipole correction. It has a shifted 2×2 mesh, Gaussian smearing of 0.2 eV, whose free energy it follows, and the PAW files Cu and N.", "search": "The kicked atoms are given one common velocity, and the rest start still, at 0 K. Velocity Verlet moves them on VASP's forces, with no thermostat and a time step that keeps each move under about 0.1 Å. As bonds stretch, the electrons are solved again from spin-polarised starts, and a lower state is taken. A trial near the threshold then goes back to about where that state became the lower. The energy that it still gains is added to the outward motion of the kicked atoms and their ligands. A trial ends once the leading atom has turned back, or has come clear, with whatever it carries, by 2.5 Å more than the covalent radii's sum and at least 4 Å, or by 0.8 Å less once it's over the whole slab and pulled by under 0.2 eV/Å. One that does neither in 1.6 ps or 700 steps, or that nears the slab's next image, counts as not leaving. One that is clear counts as leaving if it has energy to spare. That is its kinetic energy along the normal, less the binding that remains and the numerical drift of the total energy, of which a hot molecule, or one with atoms that weren't kicked, is charged only its rise's share. The binding comes from the slab and the fragment calculated apart, each neutral and as it stands. Kicks are tried until one that takes it off and one that doesn't lie within 6%. That assumes that a stronger kick never does less, which can fail where the atom runs into others or can take them with it. Where that seemed likely, a weaker kick was tried too.", "limits": "This is one site and one direction, and counts only the first flight. What leaves is taken to be neutral, and the electrons stay in their lowest state that was found. Their total spin is free to change, which a real flight may be too quick for, and would then cost more. There are no vibrations, which would spread the threshold, and no spin–orbit coupling, which would lower it for a heavy open-shell atom. It isn't the ion energy at which sputtering begins, since an ion passes on only part of its energy, and that has to be turned outwards.", "check_against_measurements": "Three thresholds in r²SCAN were checked against electron-beam damage. A threshold's largest part is the energy to free an atom, which was checked by 24 elements' cohesive energies, without zero-point or spin–orbit terms. In r²SCAN those are a mean of 0.36 eV (6%) off, and the differences between elements 0.51 eV (25%), of which 94% have the right sign. The three thresholds meet the marks that were set beforehand, but those differences miss theirs, of 20%, so a comparison between elemental solids is rough. Its bonds to other elements weren't checked.", "slab": "Cu₆₄N₁₂, over 72 Å². The slab was cut from the bulk crystal, with 8 atomic layers. The lowest 3 are held at the bulk's places. The modified layer is the lowest, in r²SCAN+rVV10 in our DFT code, of those that learned potentials proposed after 10,891 trial structures. A plasma leaves a layer that is less ordered, and often thicker. Its lattice is r²SCAN+rVV10's, from our DFT code. Its free atoms were relaxed in r²SCAN in VASP, to a largest force of 0.03 eV/Å.", "threshold_in_r²SCAN": {"eV": 5.99, "between_eV": [5.826, 6.146], "found": "as the middle of those two kicks, to within 2.7%", "the_N_leaves_just_above_it_as": "N", "ratio_to_the_frozen_removal_energy": 1.06}, "the_kicked_atoms": {"about": "In r²SCAN, before the kick. Bonds are judged by distance, up to 1.25 times the covalent radii's sum, but none is counted between a compound's cations, and only one for an H on a non-metal. Bader's charges scatter by about 0.1 e between like atoms.", "kicked_mass_Da": 14.0, "depth_of_the_N_under_the_highest_atom_Å": 0.05, "bonds_to_the_rest_Å": {"N–Cu": [1.78, 1.78, 1.85, 1.86]}, "Bader_charges_e": {"the_kicked_N": -1.14, "mean_of_the_atoms_that_hold_it": {"Cu": 0.54}}}, "frozen_removal_energy": {"about": "The energy to take the kicked atoms far away with every atom frozen, theirs and the slab's, as single points on the r²SCAN structure. The slab and the free atoms are each neutral, and each the lowest that a few starting spins led to. The other methods start from r²SCAN's electronic states, and only rVV10 has long-range dispersion. Nothing relaxes, so it's more than a desorption energy.", "eV": {"r²SCAN": 5.63, "r²SCAN+rVV10": 5.73, "PBEsol": 6.45, "RPBE": 5.09}, "the_methods": "agree that it costs energy", "spread_eV": 1.35, "spread_%_of_r²SCAN's": 24.0, "moments_in_r²SCAN_μB": {"free N": 3, "the slab that is left": 0.03}}, "trials_in_r²SCAN": [{"kick_eV": 5.826, "outcome": "the N turned back", "after_fs": 105, "steps_calculated": 52, "highest_rise_Å": 2.65, "gained_by_changes_of_spin_state_eV": 0.03, "drift_of_the_total_energy_%_of_the_kick": 0.5}, {"kick_eV": 6.146, "outcome": "N leaves", "after_fs": 113, "steps_calculated": 56, "highest_rise_Å": 3.7, "kinetic_energy_along_the_normal_eV": 0.14, "binding_that_remains_eV": 0.05, "spare_eV": 0.04, "gained_by_changes_of_spin_state_eV": 0.03, "drift_of_the_total_energy_%_of_the_kick": 0.8}, {"kick_eV": 8.181, "outcome": "N leaves", "after_fs": 50, "steps_calculated": 44, "highest_rise_Å": 3.57, "kinetic_energy_along_the_normal_eV": 2.43, "binding_that_remains_eV": 0.05, "spare_eV": 2.34, "gained_by_changes_of_spin_state_eV": 0.03, "drift_of_the_total_energy_%_of_the_kick": 0.5}], "the_slowest_flight_that_left": {"about": "In r²SCAN, after the kick of 6.146 eV. The rise, the kinetic energy and the pull are along the normal, for the centre of mass of the kicked atoms with any ligands that hung on them, less any that have broken away. Their moment is that within the PAW spheres, which hold only part of it.", "columns": ["fs", "rise_Å", "kinetic_energy_eV", "the_cell's_potential_energy_eV", "pull_back_eV_per_Å", "moment_μB"], "rows": [[6.02, 0.54, 5.16, 0.98, 2.9, 0.36], [12.94, 1.07, 3.43, 2.62, 3.43, 0.71], [20.2, 1.51, 1.98, 3.88, 2.98, 1.12], [32.44, 2.03, 0.93, 4.71, 1.23, 1.62], [48.85, 2.52, 0.49, 5.21, 0.6, 1.79], [71.31, 3.02, 0.27, 5.73, 0.3, 1.86], [102.19, 3.54, 0.16, 5.67, 0.13, 1.9]], "hardest_pull_eV_per_Å": 3.43, "at_a_rise_of_Å": 1.24, "as_N_comes_clear": {"angle_from_the_normal_deg": 2, "kinetic_energy_of_its_sideways_motion_eV": 0.0, "kinetic_energy_of_the_slab_eV": 0.4, "largest_move_of_an_atom_of_the_slab_Å": 0.32}}, "least_energy_of_a_particle_that_could_give_the_kick": {"about": "By the kinematics of one elastic head-on collision, from the r²SCAN threshold. They hold only for one direct hit from behind the atom, as by an electron that has crossed a thin foil, and aren't thresholds for a plasma's ions.", "an_ion_eV": {"He": 8.66, "Ne": 6.19, "Ar": 7.79, "Kr": 12.2, "Xe": 17.2}, "an_electron_keV": 36.9}, "tests_of_the_method": {"The frozen removal energy in r²SCAN on a Γ-centred 3×5 mesh": {"eV": 5.67, "difference_eV": 0.04, "difference_%": 0.7}}, "structure": {"about": "In Å, with atoms counted from 0.", "cell": [[10.07, 0.0, 0.0], [0.0, 7.121, 0.0], [0.0, 0.0, 26.3]], "symbols": ["Cu", "Cu", "Cu", "Cu", "Cu", "Cu", "Cu", "Cu", "Cu", "Cu", "Cu", "Cu", "Cu", "Cu", "Cu", "Cu", "Cu", "Cu", "Cu", "Cu", "Cu", "Cu", "Cu", "Cu", "Cu", "Cu", "Cu", "Cu", "Cu", "Cu", "Cu", "Cu", "Cu", "Cu", "Cu", "Cu", "Cu", "Cu", "Cu", "Cu", "Cu", "Cu", "Cu", "Cu", "N", "N", "N", "N", "Cu", "Cu", "Cu", "Cu", "Cu", "Cu", "Cu", "Cu", "Cu", "Cu", "Cu", "Cu", "Cu", "Cu", "Cu", "Cu", "Cu", "Cu", "Cu", "Cu", "N", "N", "N", "N", "N", "N", "N", "N"], "positions": [[1.259, 1.78, 2.0], [1.259, 5.34, 2.0], [3.776, 1.78, 2.0], [3.776, 5.34, 2.0], [6.294, 1.78, 2.0], [6.294, 5.34, 2.0], [8.811, 1.78, 2.0], [8.811, 5.34, 2.0], [2.518, 3.56, 3.259], [2.518, 0.0, 3.259], [5.035, 3.56, 3.259], [5.035, 0.0, 3.259], [7.552, 3.56, 3.259], [7.552, 0.0, 3.259], [0.0, 3.56, 3.259], [0.0, 0.0, 3.259], [3.776, 5.34, 4.518], [3.776, 1.78, 4.518], [6.294, 5.34, 4.518], [6.294, 1.78, 4.518], [8.811, 5.34, 4.518], [8.811, 1.78, 4.518], [1.259, 5.34, 4.518], [1.259, 1.78, 4.518], [5.015, 0.0, 5.869], [7.471, 0.0, 5.859], [-0.001, 0.0, 5.881], [2.572, 0.0, 5.871], [6.206, 1.78, 7.183], [8.738, 1.78, 7.335], [1.283, 1.78, 7.431], [3.794, 1.78, 7.191], [6.25, 5.341, 10.086], [-2.583, 0.0, 8.626], [2.526, 3.56, 8.73], [4.994, 3.56, 8.575], [9.849, 3.56, 11.911], [-1.304, 1.78, 10.41], [1.174, 5.341, 10.501], [3.823, 5.34, 12.954], [1.178, -1.78, 13.2], [3.776, -1.78, 10.188], [2.62, 0.0, 14.418], [5.219, 0.0, 11.598], [2.296, 1.78, 9.012], [0.022, 5.341, 6.072], [-2.37, 1.78, 8.889], [5.09, 5.341, 11.568], [5.015, 3.56, 5.869], [7.471, 3.56, 5.859], [-0.001, 3.561, 5.881], [2.572, 3.56, 5.871], [6.206, 5.34, 7.183], [8.739, 5.34, 7.334], [1.284, 5.341, 7.43], [3.794, 5.34, 7.19], [6.248, 8.901, 10.086], [-2.582, 3.56, 8.627], [2.525, 7.121, 8.73], [4.994, 7.121, 8.575], [9.849, 7.12, 11.911], [-1.3, 5.341, 10.404], [1.171, 8.901, 10.506], [3.821, 8.901, 12.954], [1.176, 1.78, 13.203], [3.773, 1.78, 10.19], [2.619, 3.56, 14.418], [5.218, 3.56, 11.598], [2.301, 5.341, 9.009], [0.021, 8.902, 6.072], [-2.371, 5.341, 8.886], [5.087, 8.901, 11.568], [2.616, 5.34, 14.364], [-0.148, -1.78, 11.875], [2.616, 1.78, 14.366], [-0.151, 1.78, 11.881]], "held_atoms": [0, 1, 2, 3, 4, 5, 6, 7, 8, 9, 10, 11, 12, 13, 14, 15, 16, 17, 18, 19, 20, 21, 22, 23], "kicked_atoms": [72], "direction_of_the_kick": [0, 0, 1], "moves_of_over_0.2_Å_by_the_end_of_the_trial_at_6.146_eV": {"Cu 42": [0.01, -0.21, 0.24], "Cu 66": [0.01, 0.2, 0.24], "N 72": [-0.04, 0.01, 3.7]}}, "run_times": ["r²SCAN relaxation in VASP (76 atoms): 2,274 s on 32 vCPUs (Intel Xeon).", "single point in VASP (r²SCAN), 6 runs (75 to 76 atoms): 320 to 1,617 s each on 32 vCPUs (AMD EPYC, Intel Xeon).", "single points of a free atom or molecule in VASP, in several spin states (r²SCAN) (1 atoms): 18 s on 16 vCPUs (AMD EPYC).", "a leg of a r²SCAN trajectory in VASP, 11 runs (76 atoms): 1,395 to 7,078 s each on 32 vCPUs (AMD EPYC, Intel Xeon).", "single points in VASP (r²SCAN, r²SCAN+rVV10, PBEsol, RPBE), 2 runs (75 to 76 atoms): 592 to 653 s each on 32 vCPUs (AMD EPYC).", "single points of a free atom or molecule in VASP, in several spin states (r²SCAN, r²SCAN+rVV10, PBEsol, RPBE) (1 atoms): 28 s on 16 vCPUs (AMD EPYC).", "r²SCAN single point in VASP, with Bader's charges by critic2 (76 atoms): 551 s on 32 vCPUs (AMD EPYC)."]}